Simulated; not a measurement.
{"material": "amorphous Sn₇₀In₂₀Zn₁₀ oxide", "nominal_atomic_percent": {"In": 7.14, "O": 64.29, "Sn": 25.0, "Zn": 3.57}, "how_its_cells_were_made": "The learned potential PET-MAD-S 1.6 cooled 6 melts of about 100 atoms (starting temperature 3300 to 3700 K) at 73 to 220 K/ps, with its pressure corrected to DFT's, to 45% of their starting temperature, and then to 300 K in a few ps. VASP, in r²SCAN+rVV10 without spin, then relaxed each glass's atoms and volume at 0 K. Springs kept the hot anions from pairing. So fast a quench leaves more disorder than a real glass has, and the composition may really crystallise or unmix.", "cell": "Number 6 of 6. One cell's values scatter about the glass's.", "atoms_in_the_cell": {"In": 6, "O": 63, "Sn": 25, "Zn": 4}, "structure": {"method": "A learned potential's quench, last relaxed in r²SCAN+rVV10 by our DFT code.", "cubic_cell_side_angstrom": 10.804, "positions_angstrom": {"In": [[6.72, 1.26, 7.48], [3.42, 0.92, 9.01], [3.1, 5.63, 0.55], [2.71, 9.2, 4.57], [3.83, 3.67, 7.09], [5.49, 6.59, 7.36]], "O": [[4.75, 4.96, 8.44], [9.2, 8.48, 6.83], [3.65, 7.01, 6.19], [7.37, 3.14, 0.3], [5.23, 4.83, 5.86], [4.18, 8.1, 3.68], [2.0, 4.66, 7.0], [4.72, 3.71, 3.44], [7.94, 0.51, 1.76], [9.1, 7.91, 9.43], [5.97, 7.57, 0.16], [2.06, 1.68, 2.69], [1.54, 0.08, 8.29], [4.56, 1.56, 7.23], [6.55, 8.36, 3.0], [1.53, 5.39, 9.94], [10.71, 2.8, 7.09], [0.04, 5.61, 5.32], [9.46, 5.36, 2.95], [3.79, 9.69, 9.01], [3.27, 2.77, 5.26], [4.36, 9.84, 5.82], [2.67, 1.02, 0.25], [7.3, 5.43, 9.17], [8.66, 8.01, 1.39], [0.94, 8.37, 10.07], [10.26, 2.73, 1.63], [4.87, 0.27, 3.62], [6.56, 7.92, 8.5], [9.32, 7.77, 4.01], [8.31, 4.43, 5.84], [10.4, 10.22, 3.48], [7.42, 3.25, 2.97], [6.17, 7.41, 5.55], [7.82, 10.2, 4.37], [9.44, 2.0, 4.45], [10.28, 5.19, 8.2], [0.25, 2.38, 9.74], [6.82, 10.14, 6.83], [5.63, 1.68, 9.53], [0.86, 3.16, 4.31], [7.21, 3.17, 7.95], [5.06, 10.09, 1.0], [1.1, 7.96, 4.92], [7.33, 5.54, 1.36], [2.57, 5.56, 4.22], [2.21, 0.34, 5.01], [0.13, 10.36, 0.87], [9.55, 5.68, 0.02], [10.59, 0.15, 5.99], [6.55, 5.6, 3.82], [3.26, 7.78, 0.59], [1.14, 7.46, 7.79], [8.83, 0.43, 8.31], [4.82, 4.37, 0.16], [0.92, 7.17, 1.93], [2.18, 3.99, 1.56], [6.4, 1.89, 5.29], [7.1, 10.09, 9.95], [5.26, 1.92, 1.47], [2.77, 2.89, 8.79], [2.57, 9.8, 2.44], [4.57, 6.03, 2.21]], "Sn": [[8.96, 4.16, 1.29], [7.87, 6.83, 2.96], [5.84, 3.99, 1.82], [8.05, 9.28, 8.24], [6.65, 3.83, 4.83], [9.51, 9.44, 5.2], [3.77, 0.58, 1.94], [0.15, 6.63, 3.61], [1.55, 8.85, 1.04], [6.52, 0.81, 0.34], [0.53, 1.12, 4.25], [1.19, 2.29, 0.78], [1.73, 6.43, 6.22], [0.02, 6.73, 9.42], [4.91, 8.09, 1.76], [4.6, 6.24, 4.38], [10.67, 0.94, 7.91], [6.09, 3.81, 9.5], [1.03, 3.89, 8.59], [9.27, 9.87, 1.78], [7.77, 6.85, 10.5], [10.08, 3.72, 5.35], [4.19, 1.03, 5.33], [6.09, 9.29, 4.95], [2.67, 3.64, 3.54]], "Zn": [[5.36, 8.99, 9.7], [7.72, 1.3, 3.69], [8.5, 4.63, 7.86], [2.07, 8.98, 8.54]]}}, "density": {"method": "The volume that VASP's r²SCAN+rVV10 gave after the learned potential's quench.", "known_error": "It was 4% from the measured density (root mean square) in 45 oxide glasses and dense films.", "g_per_cm3": 6.49}, "thermal_conductivity": {"method": "Calculated by the harmonic theory of Allen and Feldman, in r²SCAN+rVV10 without spin, by our plane-wave PAW DFT code. That relaxed the cell's atoms again at its volume, to 0.003 eV/Å, and found its force constants by perturbation theory, at 500 eV and Γ. They were interpolated to 4×4×4 wavevectors, with the long-ranged forces of the Born charges. A mode's diffusivity sums its couplings to the others by the heat flux, and we gave that sum's delta function a Gaussian's standard deviation of 1.1 meV, which is four spacings of the lower half of the modes. The modes have Bose–Einstein statistics, and the structure is frozen at every temperature. Anharmonicity, the long free paths of sound waves, any electrons' heat and a film's interfaces are left out.", "known_error": "It usually reads low, and it failed its check on films. For about 55 bulk oxide glasses at room temperature, it gave a median 0.8 of the measured value, and 0.65 to 1.1 for eight in ten. About a quarter of those were measured as diffusivities, which we multiplied by our own heat capacities. For 19 oxide and nitride films the median was 0.8 too, but that range was 0.5 to 1.6, and it predicted the changes between one laboratory's films no better than assuming none. In–Zn and In–Ga–Zn oxides read 0.45 to 0.75, and no oxide of Hf or Zr could be checked. Other temperatures are nearly unchecked, and the cold values can be much lower still, as Si₃N₄'s was at 100 K.", "at_300_k_w_per_m_k": 0.782, "along_x_y_and_z_at_300_k_w_per_m_k": [0.779, 0.795, 0.774], "by_temperature_w_per_m_k": {"100 K": 0.432, "150 K": 0.572, "200 K": 0.668, "250 K": 0.735, "300 K": 0.782, "400 K": 0.84, "500 K": 0.872, "600 K": 0.891}}, "dielectric_response": {"method": "Perturbation theory in r²SCAN+rVV10 by our DFT code, on a shifted 2×2×2 mesh, with the ions' part from the harmonic modes at Γ. One soft mode can dominate that part in a cell.", "known_error": "These weren't themselves checked against measurements. In 356 oxide cells both constants were a median 2% above those of a method in VASP, whose static constant erred by about 25% against measured oxides. That one was 1.6 to 1.8 times too high for five of nine films with much La or Zr, and only 0.4 to 0.6 of the four highest measured constants, those of Nb₂O₅, SrTa₂O₆, LaLuO₃ and a bismuth borate.", "electronic_dielectric_constant": 4.35, "static_dielectric_constant": 18.8, "mean_born_charges_e": {"In": 3.33, "O": -2.08, "Sn": 4.1, "Zn": 2.22}}, "notes_on_the_results": {"remarks": ["1 of the 6 melts showed Bragg peaks at first, and ended amorphous only when cooled again, faster."]}, "run_times": ["r²SCAN+rVV10 relaxation, perturbation theory with a field and Allen–Feldman sums in our DFT code (98 atoms): 510 s on 16 vCPUs (AMD EPYC)."]}